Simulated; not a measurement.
{"material": "amorphous Si₅₆Ca₄₄ oxynitride with 18% N", "nominal_atomic_percent": {"Ca": 18.1, "N": 10.6, "O": 48.27, "Si": 23.03}, "how_its_cells_were_made": "The learned potential PET-MAD-S 1.6 cooled 6 melts of about 97 atoms (starting temperature 3700 to 4200 K) at 82 to 92 K/ps, with its pressure corrected to DFT's, to 45% of their starting temperature, and then to 300 K in a few ps. VASP, in r²SCAN+rVV10 without spin, then relaxed each glass's atoms and volume at 0 K. Springs kept the hot anions from pairing. So fast a quench leaves more disorder than a real glass has, and the composition may really crystallise or unmix.", "cell": "Number 1 of 6. One cell's values scatter about the glass's.", "atoms_in_the_cell": {"Ca": 18, "N": 10, "O": 47, "Si": 22}, "structure": {"method": "A learned potential's quench, last relaxed in r²SCAN+rVV10 by our DFT code.", "cubic_cell_side_angstrom": 10.853, "positions_angstrom": {"Ca": [[8.17, 2.19, 4.47], [6.8, 7.73, 10.21], [0.59, 1.14, 6.19], [9.59, 5.66, 4.21], [0.52, 6.75, 9.19], [4.5, 4.78, 9.15], [4.46, 3.41, 6.0], [0.78, 8.57, 1.39], [5.74, 7.24, 5.87], [3.09, 1.14, 3.7], [4.38, 1.29, 8.77], [8.56, 0.45, 0.43], [3.69, 8.46, 8.51], [8.8, 9.54, 5.64], [1.87, 8.35, 5.2], [1.17, 10.75, 9.42], [4.91, 10.74, 0.86], [1.01, 4.79, 1.28]], "N": [[1.0, 0.49, 2.8], [10.77, 4.29, 9.81], [6.96, 0.18, 4.6], [8.17, 9.73, 9.5], [4.69, 0.91, 6.35], [2.24, 4.74, 8.28], [8.39, 2.92, 10.83], [8.24, 7.62, 1.15], [4.59, 8.41, 1.13], [8.43, 3.57, 8.25]], "O": [[9.14, 3.88, 5.52], [9.65, 5.71, 7.35], [2.89, 10.55, 7.93], [10.8, 0.69, 0.28], [3.26, 4.66, 3.58], [4.82, 1.88, 2.31], [3.32, 5.96, 1.28], [4.18, 8.94, 6.29], [5.63, 3.25, 8.02], [7.41, 2.9, 2.45], [7.56, 8.73, 3.57], [6.84, 1.23, 9.01], [10.76, 8.91, 9.72], [0.04, 9.38, 4.69], [0.11, 3.27, 7.31], [10.0, 7.46, 3.11], [4.18, 5.75, 6.75], [3.84, 3.09, 10.43], [0.64, 4.54, 3.48], [4.71, 6.88, 3.43], [2.31, 7.85, 10.5], [9.61, 9.88, 2.41], [7.06, 6.89, 7.96], [9.82, 0.73, 4.65], [2.37, 10.68, 5.39], [2.59, 8.42, 3.04], [5.41, 4.56, 2.13], [2.24, 2.88, 5.08], [9.39, 8.2, 7.58], [1.62, 2.56, 1.13], [4.99, 9.61, 3.43], [8.54, 5.62, 10.25], [10.27, 10.63, 7.77], [3.01, 0.63, 10.71], [1.68, 2.25, 9.24], [8.12, 7.04, 5.61], [5.45, 9.98, 9.4], [9.1, 4.92, 1.86], [4.64, 6.83, 9.88], [7.26, 1.83, 6.56], [10.76, 6.58, 0.61], [1.78, 5.53, 5.58], [6.9, 10.62, 1.82], [2.02, 7.31, 7.4], [9.95, 2.42, 2.14], [6.87, 10.19, 7.11], [5.86, 3.25, 4.39]], "Si": [[9.16, 6.28, 0.79], [9.07, 4.05, 9.81], [9.63, 9.43, 8.69], [2.58, 2.18, 10.69], [8.81, 8.37, 2.53], [1.88, 4.33, 4.44], [5.78, 3.08, 2.8], [1.0, 3.69, 8.69], [6.88, 10.43, 8.75], [3.7, 7.3, 0.27], [10.61, 10.57, 3.64], [8.69, 3.33, 1.53], [6.61, 10.07, 3.31], [7.09, 2.56, 8.02], [4.17, 8.35, 2.74], [6.3, 0.54, 6.06], [2.55, 5.82, 7.03], [9.52, 4.07, 7.04], [4.21, 5.52, 2.61], [0.39, 1.48, 1.6], [3.58, 10.47, 6.43], [8.46, 6.89, 7.18]]}}, "density": {"method": "The volume that VASP's r²SCAN+rVV10 gave after the learned potential's quench.", "known_error": "It was 4% from the measured density (root mean square) in 45 oxide glasses and dense films.", "g_per_cm3": 2.9}, "thermal_conductivity": {"method": "Calculated by the harmonic theory of Allen and Feldman, in r²SCAN+rVV10 without spin, by our plane-wave PAW DFT code. That relaxed the cell's atoms again at its volume, to 0.003 eV/Å, and found its force constants by perturbation theory, at 500 eV and Γ. They were interpolated to 4×4×4 wavevectors, with the long-ranged forces of the Born charges. A mode's diffusivity sums its couplings to the others by the heat flux, and we gave that sum's delta function a Gaussian's standard deviation of 1.3 meV, which is four spacings of the lower half of the modes. The modes have Bose–Einstein statistics, and the structure is frozen at every temperature. Anharmonicity, the long free paths of sound waves, any electrons' heat and a film's interfaces are left out.", "known_error": "It usually reads low, and it failed its check on films. For about 55 bulk oxide glasses at room temperature, it gave a median 0.8 of the measured value, and 0.65 to 1.1 for eight in ten. About a quarter of those were measured as diffusivities, which we multiplied by our own heat capacities. For 19 oxide and nitride films the median was 0.8 too, but that range was 0.5 to 1.6, and it predicted the changes between one laboratory's films no better than assuming none. In–Zn and In–Ga–Zn oxides read 0.45 to 0.75, and no oxide of Hf or Zr could be checked. Other temperatures are nearly unchecked, and the cold values can be much lower still, as Si₃N₄'s was at 100 K.", "at_300_k_w_per_m_k": 0.874, "along_x_y_and_z_at_300_k_w_per_m_k": [0.833, 0.9, 0.888], "by_temperature_w_per_m_k": {"100 K": 0.46, "150 K": 0.631, "200 K": 0.742, "250 K": 0.819, "300 K": 0.874, "400 K": 0.946, "500 K": 0.989, "600 K": 1.02}}, "dielectric_response": {"method": "Perturbation theory in r²SCAN+rVV10 by our DFT code, on a shifted 2×2×2 mesh, with the ions' part from the harmonic modes at Γ. One soft mode can dominate that part in a cell.", "known_error": "These weren't themselves checked against measurements. In 356 oxide cells both constants were a median 2% above those of a method in VASP, whose static constant erred by about 25% against measured oxides. That one was 1.6 to 1.8 times too high for five of nine films with much La or Zr, and only 0.4 to 0.6 of the four highest measured constants, those of Nb₂O₅, SrTa₂O₆, LaLuO₃ and a bismuth borate.", "electronic_dielectric_constant": 2.93, "static_dielectric_constant": 9.71, "mean_born_charges_e": {"Ca": 2.38, "N": -2.15, "O": -1.88, "Si": 3.04}}, "run_times": ["r²SCAN+rVV10 relaxation, perturbation theory with a field and Allen–Feldman sums in our DFT code (97 atoms): 387 s on 16 vCPUs (AMD EPYC)."]}